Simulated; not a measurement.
{"property": "adsorption energy", "adsorbate": "H2S", "adsorbate_name": "hydrogen sulfide", "adsorbate_formula": "H2S", "surface": "bare W(110)", "series": ["Adsorption of the hydrides of Si, P, S and Cl on bare W(110), changing the element", "Adsorption of the hydrides of group 16 on bare W(110), changing the element", "Adsorption of H2S and the thiols, RSH, on bare W(110), changing the group R", "Adsorption of H2S on the close-packed faces of bare metals, changing the metal", "Adsorption of H2S on the metals, nitrides and oxides that meet in selective deposition, changing the surface"], "definition": "The energy of the slab with one adsorbate, less those of the relaxed clean slab and the free adsorbate, so that a negative one means binding. It has no zero-point, thermal or spin–orbit term.", "method": "Plane-wave PAW DFT, with a dipole correction and Gaussian smearing of 0.2 eV, extrapolated to none. r²SCAN+rVV10 relaxed the slabs at a cutoff of 570 eV with a Γ-centred 3×3 mesh. rev-vdW-DF2, vdW-DF2 and RPBE each relaxed the lowest structure and its references again, with no search of its own (so a looser form may be lower in it) and with the slab scaled to its own lattice, at 510 eV (570 for vdW-DF2). The free adsorbate is in a box, at Γ with 0.01 eV of smearing. The DFT code's cutoffs are the middle of a smooth edge, and its single points have its search for lower electronic states. The slab's runs have no spin.", "slab": "The slab was cut from the bulk crystal, with 4 atomic layers. The lowest 2 are held at the bulk's places. Its cell has 64 W, and one adsorbate on one side, which is 0.88 per nm².", "search": "The learned potential PET-MAD with D3 and another learned potential proposed poses from 208 starts and 44 further moves. DFT took a few steps in 11 trials, and went on to relax 5. The search was for the whole molecule, and didn't look for its reactions, whose products may lie much lower. Starts were put in contact, so a barrier may lie between the gas and a structure here.", "known_errors": "Against 16 measured energies of NH₃ and small organic molecules on Cu, Ag, Au and Pt, r²SCAN+rVV10 failed our check. It missed them by 0.22 eV on average (31% of their mean), always binding too strongly, and changes between like cases by 0.22 eV (42%). The other methods' errors in the energies were 11% in rev-vdW-DF2, 34% in vdW-DF2 and 55% in RPBE (4 cases). Against the RPA on its own structures, on Cu, Ru, Mo and TiN, r²SCAN+rVV10 bound molecules more strongly by 0.42 eV on average (44%, in 38 cases), and atoms and radicals by 0.45 eV (12%, in 17). rev-vdW-DF2 did so by 21% and 13%. In 70 random cases, two searches that were at least as thorough as this one differed by over 0.05 eV in five (by up to 1.2 eV, or about 50%), and in a sixth only one of them found a minimum with the molecule whole. So a lower structure is missed in a few per cent or more. In 25 cases, 1.3 to 2 times the area moved the energy by 0.02 eV on average (1%), and 0.19 at most. On ten metallic faces two more held layers moved CO's and O's energies by 0.06 eV on average (2%), and by 0.13 at most.", "adsorption_energy_eV": {"r²SCAN+rVV10": -1.41, "rev-vdW-DF2": -1.21, "vdW-DF2": -0.55, "RPBE": -0.66}, "agreement": "The 4 functionals agree on the sign. They span 0.86 eV, or 61% of r²SCAN+rVV10's value.", "lower_product_from_another_start": {"about": "So in r²SCAN+rVV10 the whole adsorbate is at best metastable. The barrier to this wasn't calculated and may be high, and other products may lie lower.", "binding": "It is split into S (bonded to the surface's W) and 2 × H (bonded to the surface's W). Within the adsorbate 2 S–H bonds opened.", "energy_from_the_same_zero_eV": {"r²SCAN+rVV10": -5.12, "rev-vdW-DF2": -4.59, "vdW-DF2": -3.68, "RPBE": -3.99}}, "log10_of_the_desorption_rate_per_s": {"about": "Only an estimate, which takes the binding energy for the barrier. Its prefactor of 1e15 per second is assumed, and could be off by two or three powers of ten. Each 0.1 eV of error in the energy is about another, and r²SCAN+rVV10 mostly binds too strongly, so the true rate is probably higher, and may lie outside the range. A reaction may come first.", "150 °C": {"r²SCAN+rVV10": -2, "range_over_the_functionals": [-2, 8]}, "300 °C": {"r²SCAN+rVV10": 3, "range_over_the_functionals": [3, 10]}}, "in_r²SCAN+rVV10": {"geometry": {"about": "A bond here is a distance within 0.4 Å of the sum of two covalent radii, or 0.3 Å with H.", "binding": "Its S is bonded to 2 W of the surface.", "bonds_to_the_surface": {"adsorbate S (which had bonds to 2 H) to surface W": {"ang": [2.44, 2.44], "bond_index_ICOBI": [0.44, 0.44]}}, "height_of_its_lowest_S_over_the_outermost_W_ang": 2.05, "its_most_changed_bonds_free_and_adsorbed_ang": {"S–H": [[1.341, 1.365], [1.341, 1.364]]}, "angles_free_and_adsorbed_deg": {"at its bonded S": [[91.9], [94.5]]}, "largest_move_in_the_slab_but_for_H_ang": {"W": 0.07}, "shortest_distance_to_its_periodic_images_ang": 9.06}, "parts_of_the_energy_eV": {"straining_the_slab": 0.1, "straining_the_adsorbate": 0.02, "joining_the_two_in_those_shapes": -1.53}, "rVV10's_term_within_the_whole_eV": -0.25, "bader_charges_e": {"net_on_the_adsorbate's_atoms": -0.22, "at_its_closest_bonds_before_and_after": {"adsorbate S (which had bonds to 2 H)": [0.06, -0.23], "surface W": [-0.06, 0.12]}}, "dipole_of_the_free_adsorbate_debye": 1.01, "work_function_clean_and_covered_eV": [4.99, 4.32], "d_band_centre_of_the_clean_site_from_the_fermi_level_eV": {"W": 0.0}, "vibrations": {"about": "Harmonic and unscaled. The slab is fixed but for atoms bonded to the adsorbate (unless 6.5 or more times as heavy as their partner), so some modes are partly the slab's. The zero-point change is with all of it fixed. The adsorbed list has only modes with over 12% of their kinetic energy on the adsorbate. Modes against the surface are rough, and those under 100 cm⁻¹ aren't listed.", "free_per_cm": [2717, 2702, 1202], "adsorbed_per_cm": [2431, 2406, 1201, 599, 540, 501, 292, 230, 115], "change_of_zero_point_energy_on_adsorption_eV": 0.1}, "other_relaxed_structures": [{"binding": "Its S is bonded to 4 W of the surface.", "closest_bonds": ["adsorbate S (which had bonds to 2 H) to surface W, 2.46 Å", "adsorbate S (which had bonds to 2 H) to surface W, 2.46 Å"], "energy_from_the_same_zero_eV": -1.15}], "structure": {"about": "In Å, from the slab's nearest atom, with z along the outward normal.", "cell_ang": [[10.951, 0.0, 0.0], [-3.65, 10.325, 0.0], [0.0, 0.0, 24.0]], "adsorbate": ["S 1.40 -0.02 1.99", "H 1.37 0.98 2.92", "H 1.44 -1.02 2.92"], "nearest_atoms_of_the_slab": ["W 0.00 0.00 0.00", "W 2.81 -0.04 0.00", "W 1.87 2.59 -0.09", "W 0.94 -2.63 -0.09", "W -0.87 2.58 -0.05", "W 3.68 -2.62 -0.05", "W 0.95 1.26 -2.21", "W 1.86 -1.30 -2.21", "W -2.70 -0.02 -0.06", "W 5.51 -0.02 -0.06"]}}, "as_the_other_functionals_relaxed_it": {"rev-vdW-DF2": {"lattice_longer_by_percent": 0.3, "bond_from_its_S_to_W_ang": 2.45}, "vdW-DF2": {"lattice_longer_by_percent": 2.7, "bond_from_its_S_to_W_ang": 2.56}, "RPBE": {"lattice_longer_by_percent": 1.1, "bond_from_its_S_to_W_ang": 2.47}}, "orbital_levels_from_the_vacuum_eV": {"about": "An empty level within 1.2 eV of the vacuum is left out.", "r²SCAN+rVV10": {"free_adsorbate": {"highest_filled": -6.54}}}, "runs_below": "They are those on the slab with its adsorbate, and any that ran out of memory. The references' had like inputs, and are left out with their warnings. The first steps were stopped after six on purpose, which the DFT code can call a failure.", "run_times": ["relaxations with a learned potential, and not DFT, 2 runs (67 atoms): 2 to 17 s each on one shared H100.", "anneals by molecular dynamics, and relaxations with a learned potential, and not DFT (67 atoms): 33 s on one shared H100.", "search for poses with the learned potential PET-MAD-S 1.6.0 and D3 (67 atoms): 396 s on 16 vCPUs (AMD EPYC).", "r²SCAN+rVV10 first steps from several poses in the DFT code, 3 runs (67 atoms): 567 to 868 s each on 8 vCPUs (AMD EPYC).", "r²SCAN+rVV10 relaxation, 2 runs (67 atoms): 187 to 440 s each on 8 vCPUs (AMD EPYC).", "r²SCAN+rVV10 forces at displaced structures, for vibrations, in the DFT code (67 atoms): 2,259 s on 8 vCPUs (AMD EPYC).", "r²SCAN+rVV10 single point, 3 runs (67 atoms): 274 to 420 s each on 8 vCPUs (AMD EPYC).", "rev-vdW-DF2 relaxation, 2 runs (67 atoms): 125 to 182 s each on 8 vCPUs (AMD EPYC).", "rev-vdW-DF2 single point, 2 runs (67 atoms): 70 to 85 s each on 8 vCPUs (AMD EPYC).", "vdW-DF2 relaxation, 2 runs (67 atoms): 178 to 261 s each on 8 vCPUs (AMD EPYC).", "vdW-DF2 single point, 2 runs (67 atoms): 72 to 80 s each on 8 vCPUs (AMD EPYC).", "RPBE relaxation, 2 runs (67 atoms): 109 to 163 s each on 8 vCPUs (AMD EPYC).", "RPBE single point, 2 runs (67 atoms): 60 to 66 s each on 8 vCPUs (AMD EPYC)."]}